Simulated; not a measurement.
{"formula": "CuPtO3", "space_group": "Cmmm", "property": "magnetic ground state among collinear orders", "method": {"name": "r²SCAN", "program": "dft", "known_error": "On oxides and halides that come out as metals without a U in our tests, it told rightly whether a magnet has a net moment or is an antiferromagnet in 25 of 44, and gave moments to 32 of 38 that have no magnetic order. Its competing phases and elements may have used any of our builds. Put on one zero, their energies agreed within 0.13 meV per atom in nine of ten, but about one magnetic run in fifty ended in another state."}, "notes": ["The moments are spins alone, and a site's is that within a sphere whose radius is about 0.4 of its atom's shortest bond.", "A label such as Cu1 counts that element's sites, in the structure's order.", "The values with spin–orbit coupling rest on a further run, with no atom moved and the spins started along c. All the others leave it out.", "r²SCAN binds monovalent Cu in oxides too weakly against divalent Cu and the metal, by about 0.1 eV for each Cu atom in our test against measurement. So it makes Cu₂O unstable against CuO and Cu, though the real one is stable.", "The ground state's two gaps alone don't show whether spin–orbit coupling has inverted the bands.", "Without a U, r²SCAN can turn an insulating oxide or halide with moments into a metal.", "r²SCAN can give a metal moments that are too large, or that the real one lacks, and can choose the wrong order."], "caution": "Some of these results are doubtful; see the notes after them.", "values": {"magnetic_order": "antiferromagnetic", "kind_of_order_is_decided_in_this_method": true, "net_moment_μB_per_formula_unit": 0.0, "site_moments_μB": {"Cu1": [0.63, -0.63], "Cu2": [0.55, -0.55], "O2": [0.08, -0.08]}, "with_spin_orbit": {"sizes_of_spin_moments_μB": {"Cu": 0.59}}, "without_it_on_the_same_k_points": {"sizes_of_spin_moments_μB": {"Cu": 0.59}}, "list_of_orders": [{"order": "the ground state's order (spins opposed in all of the Cu1–Cu1 pairs at 3.11 Å, none of the Cu1–Cu2 pairs at 3.51 Å and all at 4.94 Å)", "energy_meV_per_magnetic_atom": -21}, {"order": "spins opposed in all of the Cu1–Cu1 pairs at 3.11 Å, none of the Cu1–Cu2 pairs at 3.51 Å and none at 4.94 Å", "energy_meV_per_magnetic_atom": -10.6}, {"order": "spins opposed in all of the Cu1–Cu1 pairs at 3.11 Å, all of the Cu1–Cu2 pairs at 3.51 Å and none at 4.94 Å", "energy_meV_per_magnetic_atom": -8.6}, {"order": "parallel spins", "energy_meV_per_magnetic_atom": 0}]}, "structure": {"cell": {"a": 7.005, "b": 9.876, "c": 3.116}, "sites": [["Cu", "2a", 0, 0, 0], ["Cu", "2b", 0.5, 0, 0], ["Pt", "4f", 0.25, 0.25, 0.5], ["O", "4j", 0, 0.1421, 0.5], ["O", "8p", 0.1976, 0.3716, 0]], "relaxed_in": "r²SCAN", "starting_structure": "a calculated one from the Alexandria database"}, "ground_state": {"method": "r²SCAN", "program": "dft", "energy_above_hull_meV_per_atom": 2}, "notes_on_the_results": {"notes": ["By their coarse meshes of k-points, the list's energies can be several meV off.", "In a separate calculation of its elastic constants at 0 K, a strain lowered the structure's energy, so it came out mechanically unstable. These values are for it undistorted.", "Spins are opposed in all of the Cu1–Cu1 pairs at 3.12 Å and in all of the Cu2–Cu2 pairs at 3.12 Å.", "This is the lowest state found from 14 collinear starts. The list's distances and energies, per Cu, are from rougher runs with fewer k-points, on the structure relaxed from parallel spins. With the two compared states relaxed and with the full k-points, this state lies 21 meV per Cu below parallel spins. The list leaves out further states, from −6.5 up."]}}